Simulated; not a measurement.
{"film": "Ru", "face": "Ru(0001)", "precursor": "Ru(dmpd)2", "co_reactants": ["H2"], "abbreviations": {"dmpd": "2,4-dimethylpentadienyl, C7H11", "Hdmpd": "2,4-dimethyl-1,3-pentadiene, C7H12"}, "about": "A calculated cycle of thermal atomic layer deposition (ALD), in growth on one face of the film itself, so it says nothing of nucleation on another material. Its values are calculated, and use a measurement only where they say so. The precursor and the process may never have been tried, and volatility wasn't calculated. * marks an adsorbed species, (g) a gas and (s) a solid. Formulas show which atoms are joined, and no multiple bonds.", "caveat": "In rev-vdW-DF2's tests of this slab with Cl, CO and an adatom, a finer k-mesh than the energies' moved an energy of adsorption by up to 0.01 eV (0.5%), a wider cell (where the site was the same) by 0.01 eV (0.6%), and more held layers by 0.07 eV (3.3%), where the percentages are of those energies' mean size.", "series": ["Thermal ALD on Ru(0001) with H2, in which the metal's precursor changes", "Thermal ALD on Ru(0001) from Ru(dmpd)2, in which the co-reactant changes", "Thermal ALD from Ru(dmpd)2 and H2, in which the film or its face changes"], "conditions": "Ru(dmpd)2 at 10 Pa for 2 s, then H2 at 100 Pa for 10 s, each followed by 5 s in vacuum.", "method": {"slab": "The slab was cut from the crystal at rev-vdW-DF2's lattice (a = 2.711, c = 4.276 Å), and is 6.4 Å thick, with its lowest 50% of atoms held.", "dft": "Plane-wave PAW DFT in our DFT code. Each adsorbed fragment and each step was calculated alone on a slab about 11 to 14 Å wide. Learned potentials proposed poses and paths, and rev-vdW-DF2 gave the structures and the adsorbates' harmonic vibrations. r²SCAN+rVV10, optB88-vdW and RPBE are single points on those. optB88-vdW is close kin to rev-vdW-DF2, so their agreement shows little. RPBE has no dispersion, and can leave a molecule unbound on those structures, which acts as a false barrier to its landing, so its kinetics means little for bulky precursors.", "network": "The steps were listed by rule: the loss of each ligand, the scissions of small fragments, chosen transfers of H and of ligands, and the ways to volatile products. A step outside that list may be faster. A metal complex or silane that any of our cycles doses is taken only in the pose in which it lands, even where a step makes it on the face. Some have a form that is lower by 0.2 to about 2 eV, so such a step can be far too slow. A larger ligand breaks down only by the one or two routes that a rough search with the learned potential PET-MAD found easiest, and takes H in one order. That choice matters: for one Ru precursor, adding other cycles' carbon fragments cut the growth 7 to 600 times, and the precursor's own deposition thousands of times.", "rates": "Harmonic transition-state theory, on the adsorbates' own modes less a saddle's lowest, with those under 50 cm⁻¹ raised to that, and ideal gases with their full entropy. There's no tunnelling, and equivalent paths count once. Diffusion and a molecule's landing in its adsorbed state are assumed to have no barrier. An atom joins or leaves a solid, with no barrier, as a bare adatom. On a flat face a lone one usually lies well above the solid, so the last ligand may leave more easily at a real step or island. A metal atom can also do so with one of the face's O, as at a kink, and in a further run with one halogen. Either can give etching, which may or may not be real. Where DFT's layers of a compound film's own elements, or of Al or Zn, gather into islands, atoms also pass straight between those and the solids, which can speed etching as well as growth, though a step's values are a lone adatom's. Other atoms first have to leave theirs.", "simulation": "Our own mean-field rate equations, with 15 sites a nm² and nothing fitted to measurements, ran from the clean face for up to 100 cycles. Residues can go on building up for thousands, so even a growth that isn't marked as still changing may later fall, or stop. By-products never return, one with a metal, Si or B but no C or H leaves no faster than its vapour pressure in that functional allows (where it isn't also a reactant, and the calculated solids and 100 Pa of O2 can make it up; RPBE's is often many powers of ten above the others', and can give false etching), and the face keeps its structure. In a cycle, residues stay on top and block the face, and a solid that their chemical potentials favour is only noted. The precursor was also run by itself, on the steps that all its cycles on this face share, and once more with its metal's carbides, nitrides, oxides and phosphides free to grow and one atomic layer of the film within reach. Any carbon of its own can also become graphite, with no barrier, in a third such run, and in no other. In those three its own O, and its N except on a nitride, are crowded as its other fragments are. No other solid has a surface of its own, so the model can miss the growth of an oxide that ends a real window. The cycles ended sooner only where they repeated exactly, or were very slow to integrate. Any others are marked as still changing if their deposit varied by over 5% plus 0.005 atoms a nm² in the last 30, unless they swing. A swing's mean can depend on the time steps. Bare foreign adatoms that are under 1e-20 a site name no solid, unless the face also holds islands of them, or bare carbon chains.", "crowding": "A fragment's binding weakens as in DFT's layers of it, or of one with the same two or more atoms other than H, and steeply beyond the densest, which a small cell can make too sharp for a large ligand. Any other, and NH3, is raised by the layer's spreading pressure times its van der Waals footprint, and if it's volatile by at most its binding. Any attraction in DFT's layers is left out, unless single atoms gather into islands. A gas with a calculated vapour pressure counts as volatile above 1e-4 Pa, a sharp switch that can itself start or stop the growth. Only this cycle's own layers lend their curves, so another cycle on this face may crowd the same fragment differently. A molecule that may lie on top of the layer takes almost no room, so one that evaporates slowly can pile up past a layer. A metal complex's saddle is raised as its reactants are, and any other by the mean of its two sides. There are no hydrogen bonds between unlike species, so NH3 and H2O are hindered too much. In 5678 of our rev-vdW-DF2 calculations of a fragment or a saddle in a layer of another, made after this rule was chosen, the mean rise was 0.52 eV, and 0.80 eV by this rule, whose mean error was 0.50 eV (77% of the rises' mean size). 40% of those layers were of O, CO, Cl or F, and 75% on pure metals. A full layer can jam, since a step's products need their whole size in it, which can give a false lack of growth. Growth can be very sensitive to those sizes: making one residue 7% smaller cut one cycle's a hundredfold, and giving fragments that differ only in H their own sizes, in place of one, moved some onsets by over 200 K, in several functionals alike. The model also assumes that H crowds only H, that bare metal atoms crowd only each other, that a co-reactant's own O, N, halogen, Si, B, Al or Zn species crowd only each other (but for O beside a halide or oxide precursor), and that all the rest crowd each other. In DFT's layers those groups do crowd each other. The assumption stands in for a real layer's defects and for reactions on top of it, so the groups' amounts can add up to more than a real face holds. One further run has a single group. Where a layer was calculated in two cells, and its lone fragment binds more strongly in the wider one than in the narrower, that gain is left out, as is any smaller repulsion."}, "checks_against_measurements": ["This model missed our pass mark against published processes (70% of each outcome right, and temperatures within 50 K, better than guessing their median and 75% in order). So did an earlier version, whose cases guided its changes. It ran at its own doses, on flat faces, and is fitted to no case, but wasn't built blind to any. Growth counted, self-limited or not, at any temperature that the paper tried, unless one foreign solid stayed favoured. The figures are rev-vdW-DF2's. Its new cases are too few for a pass. Of 6 processes that grew the metal, it grew it in 3, but all of those are just old cases with one more dose. In 6 that grew an oxide or a nitride, it grew no metal, but nothing else either. For 7 precursors, its temperatures of decomposition were a mean 219 K from the published ones (42% of the absolute temperature; +162 K with its sign), or 120 K (23%; +40 K) if their carbon can become graphite, against 85 K for guessing their median. Many of the published ones are only upper bounds, and one is disputed. On the old cases, which are no test of the changes, it grew the metal in 19 of the 24 that did (RPBE in 4, and rev-vdW-DF2 in 2 if every adsorbate crowds every other), and wrongly in 3 of the 11 that didn't. It was off by 78 K (16%; +58 K) in 18 lowest reported temperatures of growth, against 47 K for guessing, and by 267 K (50%; +255 K) in 8 of decomposition, or 126 K (24%; +37 K) with graphite, against 86 K. Temperatures outside 50 to 650 °C count as those ends, and without graphite 9 of the 15 precursors didn't decompose below 650 °C. Most of the processes that grew the metal burn the ligands of Ru, Rh or Ir, and none confirms the model's growth from a chloride, or of a silicide or an aluminide.", "Against the tabulated enthalpies of 26 whole reactions of 12 precursors (halides, carbonyls and RuO₄), for each molecule of precursor, the mean absolute error was 1.57 eV (47% of the mean size) in rev-vdW-DF2, 1.59 (47%) in r²SCAN+rVV10, 1.94 (57%) in optB88-vdW and 1.76 (52%) in RPBE. Every one was too far uphill in every method, so the methods' spread doesn't show this error. VASP repeated three of them in all but RPBE, and was a further 0.05 to 0.36 eV uphill (2% to 13% of the error). In rev-vdW-DF2, 93 differences between them of over 0.3 eV (5.1 on average) were 15% off, and 95% had the right sign. So rev-vdW-DF2 missed our pass mark (0.5 eV and 15%). For 3 that burn two precursors' ligands, the mean absolute error was 5.53 eV (8.9% of the mean size) in rev-vdW-DF2, 4.46 (7.1%) in r²SCAN+rVV10, 5.67 (9.1%) in optB88-vdW and 4.88 (7.8%) in RPBE. So rev-vdW-DF2 missed our pass mark (the same).", "Against 15 barriers of small molecules on Ru, Rh, Ir and NiAl, derived from measurements (three are those of functionals that match molecular beams, one of them RPBE), the mean absolute error was 0.41 eV (46% of the mean size) in rev-vdW-DF2, 0.50 (55%) in r²SCAN+rVV10, 0.35 (39%) in optB88-vdW and 0.16 (18%) in RPBE. On average rev-vdW-DF2 put the 7 from the gas 0.56 eV (77%) too low, the 5 splittings on the surface 0.29 eV (31%) too low and the 3 recombinations 0.28 eV (22%) too high. In rev-vdW-DF2, 29 differences between them of over 0.2 eV (0.87 on average) were 58% off, and 86% had the right sign. So rev-vdW-DF2 missed our pass mark (0.2 eV and 25%, with differences under 50% off and 85% right in sign). RPBE met it. Trends between faces are barely tested. No measured case had a halogen, a precursor or a large ligand, or was on Mo or a silicide.", "Against 9 binding energies of H, O and small molecules on Ru, Rh and Ir, derived from measurements, the mean absolute error was 0.33 eV (29% of the mean size) in rev-vdW-DF2, 0.49 (43%) in r²SCAN+rVV10, 0.33 (29%) in optB88-vdW and 0.29 (25%) in RPBE. In rev-vdW-DF2, all of them were too strong. RPBE's error is mostly that of NH₃ and two alkanes, which it binds too weakly or not at all. In rev-vdW-DF2, 7 differences between them of over 0.2 eV (0.61 on average) were 25% off, and 100% had the right sign. So rev-vdW-DF2 missed our pass mark (0.2 eV and 25%, with differences under 50% off and 85% right in sign). Trends between faces are barely tested. No measured case had a halogen, a precursor or a large ligand, or was on Mo or a compound."], "this_network": {"fragments": 46, "steps": {"with a saddle": 58, "with an estimated top": 2}, "layers": 7}, "how_steps_are_given": "Each functional's list is the reaction energy and the barrier (electronic, in eV), and log10 of the rate constant per second at 200, 300 and 400 °C. All are for the bare face, and count from reactants that lie apart, so crowding changes them. A rate is the constant times each reactant's coverage, and a landing's is for one site at its dose's pressure. The bonds and the prefactor are rev-vdW-DF2's, and the prefactor goes with the electronic barrier at 300 °C. The lists of fastest steps rank only scissions, chosen transfers and desorption, and not additions or most other reverse steps, which may be faster.", "cycle": {"simulation": "rev-vdW-DF2's at 300 °C", "outcome": "self-limited growth, with solid C favoured", "its last cycle's balance for each Ru atom, to two figures, without traces but with side reactions, which an endless supply of gas can make huge": "Ru(dmpd)2(g) + 7.1 H2(g) → Ru(s) + 0.68 CH3CHCH2(g) + 3.9 C2H4(g) + 4.1 CH4(g)", "route": "One closed route along that cycle's net flows, for one unit of Ru. Others run beside it, so its net reaction needn't be the balance.", "net": {"reaction": "Ru(dmpd)2(g) + 3 H2(g) → Ru(s) + 7 C2H4(g)", "electronic energy, and free energy at 200, 300 and 400 °C with each gas at 1 bar, in eV": {"rev-vdW-DF2": [2.45, -0.46, -1.09, -1.69], "r²SCAN+rVV10": [2.69, -0.22, -0.84, -1.45], "optB88-vdW": [2.26, -0.64, -1.27, -1.88], "RPBE": [0.75, -2.16, -2.79, -3.39]}, "agreement": "The functionals agree on the sign at 300 °C, where they differ by up to 1.95 eV, or 130% of its mean size.", "by_other_methods": {"about": "Enthalpy at 298 K, partly from measurement. The gases and the solid's free atoms are in each method, in Gaussians, with rev-vdW-DF2's vibrations. The atoms condense by their elements' measured enthalpies of sublimation (CRC Handbook, 2000), and a compound forms from its elements in rev-vdW-DF2. It has no spin–orbit coupling, whose lowering of a heavy atom would put deposition further downhill. No rate or simulation uses it. Against the tabulated enthalpies of 12 reductions of gaseous halides and oxides by H₂, the mean absolute error was 0.46 eV (20% of the mean size) in ωB97M-V, 0.55 (23%) in ωB97M(2) and 0.35 (15%) in CCSD(T). So ωB97M-V missed our pass mark (0.5 eV and 15%). On the 26 reactions by which the slabs' methods were checked, the mean absolute error was 0.72 eV (21% of the mean size) in ωB97M-V, 0.85 (25%) in ωB97M(2) and 0.32 (9.4%) in CCSD(T). On the 3 that burn ligands, the mean absolute error was 1.68 eV (2.7% of the mean size) in ωB97M-V, 1.68 (2.7%) in ωB97M(2) and 0.32 (2.1%) in CCSD(T) (on the 1 that gave a value). No scored case had Rh or Ir.", "enthalpy_at_25_°C_eV": {"CCSD(T)": 2.3, "ωB97M-V": 1.84, "ωB97M(2)": 2.85}}}, "doses": [{"dose": "Ru(dmpd)2", "sum": "Ru(dmpd)2(g) + 2 C* → Ru(s) + 4 CH3C(C)C* + 5 H2(g)", "steps": [{"step": "Ru(dmpd)2(g) → Ru(dmpd)2*", "rev-vdW-DF2": [-1.45, 0.0, 3.7, 3.6, 3.6], "r²SCAN+rVV10": [-1.95, 0.0, 3.7, 3.6, 3.6], "optB88-vdW": [-1.42, 0.0, 3.7, 3.6, 3.6], "RPBE": [0.96, 0.96, -10.4, -8.7, -7.5]}, {"step": "Ru(dmpd)2* → Ru(CH3C(CH)CHC(CH2)CH3)(dmpd)* + H*", "rev-vdW-DF2": [-3.03, 0.23, 12.1, 12.3, 12.5], "r²SCAN+rVV10": [-3.22, 0.25, 11.9, 12.1, 12.3], "optB88-vdW": [-2.74, 0.29, 11.5, 11.8, 12.0], "RPBE": [-1.81, 0.35, 10.8, 11.2, 11.6], "bonds_at_the_saddle": "C–H 1.54 Å", "log10_prefactor": 14.3}, {"step": "Ru(CH3C(CH)CHC(CH2)CH3)(dmpd)* → Ru(dmpd)* + CH3C(CH)CHC(CH2)CH3*", "rev-vdW-DF2": [-0.43, 0.51, 8.1, 9.1, 9.9], "r²SCAN+rVV10": [-0.57, 0.46, 8.6, 9.5, 10.2], "optB88-vdW": [-0.37, 0.45, 8.7, 9.7, 10.3], "RPBE": [-0.68, 0.3, 10.3, 11.0, 11.4], "bonds_at_the_saddle": "Ru–C 2.62 Å", "log10_prefactor": 13.6}, {"step": "Ru(dmpd)* → Ru(CH3C(CH)CHC(CH2)CH3)* + H*", "rev-vdW-DF2": [-0.36, 0.4, 10.2, 10.7, 11.1], "r²SCAN+rVV10": [-0.34, 0.42, 10.0, 10.6, 11.0], "optB88-vdW": [-0.3, 0.48, 9.3, 10.0, 10.5], "RPBE": [-0.18, 0.68, 7.2, 8.3, 9.0], "bonds_at_the_saddle": "C–H 1.57 Å", "log10_prefactor": 14.2}, {"step": "Ru(CH3C(CH)CHC(CH2)CH3)* → Ru* + CH3C(CH)CHC(CH2)CH3*", "rev-vdW-DF2": [-0.43, 0.49, 7.2, 8.1, 8.7], "r²SCAN+rVV10": [-0.49, 0.53, 6.8, 7.7, 8.4], "optB88-vdW": [-0.3, 0.52, 6.9, 7.8, 8.5], "RPBE": [-0.19, 0.71, 4.9, 6.1, 7.1], "bonds_at_the_saddle": "Ru–C 3.18 Å", "log10_prefactor": 12.4}, {"step": "CH3C(CH)CHC(CH2)CH3* → CH3C(C)CHC(CH2)CH3* + H*", "times": "2", "rev-vdW-DF2": [-0.42, 0.18, 12.1, 12.3, 12.5], "r²SCAN+rVV10": [-0.47, 0.18, 12.1, 12.4, 12.5], "optB88-vdW": [-0.4, 0.21, 11.8, 12.1, 12.3], "RPBE": [-0.41, 0.2, 11.9, 12.2, 12.4], "bonds_at_the_saddle": "C–H 1.56 Å", "log10_prefactor": 13.9}, {"step": "CH3C(C)CHC(CH2)CH3* → CH3C(C)CHC(CH)CH3* + H*", "times": "2", "rev-vdW-DF2": [-0.51, 0.31, 10.9, 11.3, 11.6], "r²SCAN+rVV10": [-0.6, 0.26, 11.5, 11.8, 12.0], "optB88-vdW": [-0.42, 0.4, 10.0, 10.6, 11.0], "RPBE": [-0.48, 0.34, 10.6, 11.1, 11.4], "bonds_at_the_saddle": "C–H 1.48 Å", "log10_prefactor": 14.0}, {"step": "CH3C(C)CHC(CH)CH3* → CH3C(C)CHC(C)CH3* + H*", "times": "2", "rev-vdW-DF2": [-0.4, 0.16, 12.3, 12.5, 12.6], "r²SCAN+rVV10": [-0.44, 0.16, 12.4, 12.6, 12.7], "optB88-vdW": [-0.39, 0.19, 12.1, 12.3, 12.5], "RPBE": [-0.4, 0.17, 12.2, 12.4, 12.6], "bonds_at_the_saddle": "C–H 1.56 Å", "log10_prefactor": 13.9}, {"step": "CH3C(C)CHC(C)CH3* → CH3C(C)CH* + CH3CC*", "times": "2", "rev-vdW-DF2": [0.49, 1.47, -1.6, 1.1, 2.9], "r²SCAN+rVV10": [0.43, 1.51, -2.0, 0.7, 2.6], "optB88-vdW": [0.57, 1.55, -2.4, 0.4, 2.4], "RPBE": [0.4, 1.47, -1.5, 1.1, 2.9], "bonds_at_the_saddle": "C–C 2.09 Å", "log10_prefactor": 14.0}, {"step": "CH3C(C)CH* → CH3C(C)C* + H*", "times": "2", "rev-vdW-DF2": [0.07, 0.63, 7.6, 8.6, 9.3], "r²SCAN+rVV10": [0.05, 0.65, 7.5, 8.5, 9.2], "optB88-vdW": [0.16, 0.71, 6.8, 7.9, 8.7], "RPBE": [0.14, 0.7, 6.9, 8.0, 8.7], "bonds_at_the_saddle": "C–H 1.66 Å", "log10_prefactor": 14.2}, {"step": "CH3CC* + C* → CH3C(C)C*", "times": "2", "rev-vdW-DF2": [0.26, 1.08, 1.4, 3.4, 4.8], "r²SCAN+rVV10": [0.4, 1.21, -0.1, 2.2, 3.8], "optB88-vdW": [0.23, 1.06, 1.6, 3.6, 5.0], "RPBE": [0.21, 1.05, 1.6, 3.6, 5.0], "bonds_at_the_saddle": "C–C 2.05 Å", "log10_prefactor": 12.8}, {"step": "2 H* → H2*, with no saddle by assumption", "times": "5", "note": "Many starts of H2* fell apart as they relaxed on the learned potential PET-MAD, so the simulation lets it split and rejoin with no saddle, beside any path that has one. DFT didn't test that.", "reaction_energy_eV": {"rev-vdW-DF2": 0.71, "r²SCAN+rVV10": 0.77, "optB88-vdW": 0.67, "RPBE": 0.66}}, {"step": "H2* → H2(g)", "times": "5", "rev-vdW-DF2": [0.52, 0.52, 9.1, 9.9, 10.5], "r²SCAN+rVV10": [0.69, 0.69, 7.3, 8.5, 9.3], "optB88-vdW": [0.44, 0.44, 9.9, 10.6, 11.1], "RPBE": [0.28, 0.28, 11.6, 12.0, 12.3], "log10_prefactor": 14.5}, {"step": "Ru* → Ru(s)", "reaction_energy_eV": {"rev-vdW-DF2": -1.34, "r²SCAN+rVV10": -1.37, "optB88-vdW": -1.26, "RPBE": -1.24}}]}, {"dose": "H2", "sum": "4 CH3C(C)C* + 8 H2(g) → 7 C2H4(g) + 2 C*", "steps": [{"step": "CH3C(C)C* → CH3CC* + C*", "times": "4", "rev-vdW-DF2": [-0.26, 0.82, 5.0, 6.5, 7.6], "r²SCAN+rVV10": [-0.4, 0.82, 5.1, 6.6, 7.6], "optB88-vdW": [-0.23, 0.82, 5.0, 6.5, 7.6], "RPBE": [-0.21, 0.84, 4.9, 6.4, 7.5], "bonds_at_the_saddle": "C–C 2.05 Å", "log10_prefactor": 13.8}, {"step": "CH3CC* → CH3C* + C*", "times": "4", "rev-vdW-DF2": [-0.33, 0.95, 3.1, 4.8, 6.0], "r²SCAN+rVV10": [-0.43, 0.98, 2.9, 4.6, 5.9], "optB88-vdW": [-0.35, 0.95, 3.2, 4.9, 6.1], "RPBE": [-0.28, 0.96, 3.0, 4.7, 5.9], "bonds_at_the_saddle": "C–C 2.07 Å", "log10_prefactor": 13.2}, {"step": "H2(g) → H2*", "times": "8", "rev-vdW-DF2": [-0.52, 0.0, 5.8, 5.7, 5.7], "r²SCAN+rVV10": [-0.69, 0.0, 5.8, 5.7, 5.7], "optB88-vdW": [-0.44, 0.0, 5.8, 5.7, 5.7], "RPBE": [-0.28, 0.0, 5.8, 5.7, 5.7]}, {"step": "CH3C* → CH2C* + H*", "times": "4", "rev-vdW-DF2": [-0.1, 0.47, 8.3, 8.9, 9.4], "r²SCAN+rVV10": [-0.18, 0.42, 8.8, 9.3, 9.8], "optB88-vdW": [-0.01, 0.56, 7.3, 8.1, 8.7], "RPBE": [0.08, 0.64, 6.5, 7.5, 8.2], "bonds_at_the_saddle": "C–H 1.61 Å", "log10_prefactor": 13.1}, {"step": "H2* → 2 H*, with no saddle by assumption", "times": "8", "note": "Many starts of H2* fell apart as they relaxed on the learned potential PET-MAD, so the simulation lets it split and rejoin with no saddle, beside any path that has one. DFT didn't test that.", "reaction_energy_eV": {"rev-vdW-DF2": -0.71, "r²SCAN+rVV10": -0.77, "optB88-vdW": -0.67, "RPBE": -0.66}}, {"step": "C* + H* → CH*", "times": "3", "rev-vdW-DF2": [-0.05, 0.79, 4.9, 6.4, 7.5], "r²SCAN+rVV10": [0.04, 0.86, 4.2, 5.8, 7.0], "optB88-vdW": [-0.11, 0.79, 5.0, 6.4, 7.5], "RPBE": [-0.12, 0.78, 5.1, 6.6, 7.6], "bonds_at_the_saddle": "C–H 1.62 Å", "log10_prefactor": 13.4}, {"step": "CH* + C* → CHC*", "times": "3", "rev-vdW-DF2": [0.3, 1.35, -1.4, 1.1, 2.9], "r²SCAN+rVV10": [0.41, 1.48, -2.8, 0.0, 1.9], "optB88-vdW": [0.32, 1.36, -1.5, 1.1, 2.8], "RPBE": [0.26, 1.31, -0.9, 1.5, 3.2], "bonds_at_the_saddle": "C–C 2.12 Å", "log10_prefactor": 13.0}, {"step": "CHC* + H* → CH2C*", "times": "3", "rev-vdW-DF2": [0.1, 0.9, 3.8, 5.4, 6.6], "r²SCAN+rVV10": [0.18, 0.94, 3.3, 5.1, 6.3], "optB88-vdW": [-0.03, 0.91, 3.7, 5.4, 6.6], "RPBE": [-0.05, 0.89, 3.9, 5.6, 6.8], "bonds_at_the_saddle": "C–H 1.48 Å", "log10_prefactor": 13.4}, {"step": "CH2C* + H* → CH2CH*", "times": "7", "rev-vdW-DF2": [0.52, 0.62, 6.5, 7.7, 8.5], "r²SCAN+rVV10": [0.57, 0.66, 6.1, 7.3, 8.2], "optB88-vdW": [0.5, 0.62, 6.5, 7.7, 8.5], "RPBE": [0.49, 0.6, 6.7, 7.8, 8.6], "bonds_at_the_saddle": "C–H 1.52 Å", "log10_prefactor": 13.1}, {"step": "CH2CH* + H* → C2H4*", "times": "7", "rev-vdW-DF2": [0.31, 6.7, 7.9, 8.7], "r²SCAN+rVV10": [0.35, 0.62, 6.4, 7.6, 8.4], "optB88-vdW": [0.27, 6.7, 7.9, 8.7], "RPBE": [0.28, 0.58, 6.8, 8.0, 8.7], "bonds_at_the_saddle": "C–H 1.57 Å", "log10_prefactor": 13.1}, {"step": "C2H4* → C2H4(g)", "times": "7", "rev-vdW-DF2": [1.45, 1.45, 1.4, 4.1, 6.0], "r²SCAN+rVV10": [1.72, 1.72, -1.5, 1.7, 3.9], "optB88-vdW": [1.28, 1.28, 3.3, 5.6, 7.3], "RPBE": [0.53, 0.53, 11.2, 12.2, 12.9], "log10_prefactor": 16.9}]}]}, "competing_reactions": {"fastest_steps_of_each_reactant_and_ligand": {"Ru(dmpd)2*": [{"step": "Ru(dmpd)2* → Ru(CH3C(CH)CHC(CH2)CH3)(dmpd)* + H*", "values": "as above"}, {"step": "Ru(dmpd)2* → Ru(dmpd)* + dmpd*", "note": "Its top isn't a converged saddle, but is held where a learned potential's was.", "rev-vdW-DF2": [-3.02, 0.3, 9.8, 10.3, 10.5], "r²SCAN+rVV10": [-3.33, 0.32, 9.7, 10.1, 10.4], "optB88-vdW": [-2.71, 0.31, 9.7, 10.1, 10.4], "RPBE": [-2.06, 0.36, 9.2, 9.7, 10.1], "log10_prefactor": 12.9}, {"step": "Ru(dmpd)2* + H* → Ru(dmpd)* + Hdmpd*", "note": "Its top isn't a converged saddle, but is held where a learned potential's was.", "rev-vdW-DF2": [-2.46, 6.2, 7.2, 7.9], "r²SCAN+rVV10": [-2.69, 0.62, 5.9, 6.9, 7.7], "optB88-vdW": [-2.31, 0.61, 6.0, 7.1, 7.8], "RPBE": [-1.69, 0.66, 5.4, 6.6, 7.4], "log10_prefactor": 12.4}, {"step": "Ru(dmpd)2* → Ru(dmpd)2(g)", "rev-vdW-DF2": [1.45, 1.45, 1.4, 4.2, 6.2], "r²SCAN+rVV10": [1.95, 1.95, -3.9, -0.2, 2.4], "optB88-vdW": [1.42, 1.42, 1.8, 4.5, 6.4], "RPBE": [-0.96, 0.0, 13.0, 13.1, 13.1], "log10_prefactor": 17.0}], "H2*": [{"step": "H2* → 2 H*", "rev-vdW-DF2": [-0.71, 0.04, 13.0, 13.1, 13.1], "r²SCAN+rVV10": [-0.77, 0.02, 13.0, 13.1, 13.1], "optB88-vdW": [-0.67, 0.05, 13.0, 13.1, 13.1], "RPBE": [-0.66, 0.04, 13.0, 13.1, 13.1], "bonds_at_the_saddle": "H–H 1.18 Å", "log10_prefactor": 13.4}, {"step": "H2* → H2(g)", "values": "as above"}], "dmpd*": [{"step": "dmpd* → CH3C(CH)CHC(CH2)CH3* + H*", "rev-vdW-DF2": [-0.44, 0.32, 10.8, 11.2, 11.5], "r²SCAN+rVV10": [-0.46, 0.3, 11.1, 11.5, 11.7], "optB88-vdW": [-0.41, 0.39, 10.1, 10.6, 11.0], "RPBE": [-0.43, 0.35, 10.5, 11.0, 11.3], "bonds_at_the_saddle": "C–H 1.56 Å", "log10_prefactor": 14.1}]}, "the_precursor_alone": {"about": "One dose and purge of the precursor on the clean face at 400 °C, in rev-vdW-DF2's simulation.", "gases_given_off_less_taken_up_per_nm2": {"H2(g)": 9.4, "Ru(dmpd)2(g)": -1.1, "C2H2(g)": 0.33}, "left_on_each_nm2": {"C2*": 4.6, "CH3C(C)C*": 0.98, "CHC*": 0.29, "CH*": 0.24}, "one_of_its_routes": "Ru(dmpd)2(g) → Ru(s) + 2 CH3C(C)C* + 8 H2(g) + 3 C2*", "steps": [{"step": "Ru(dmpd)2(g) → Ru(dmpd)2*", "values": "as above"}, {"step": "Ru(dmpd)2* → Ru(CH3C(CH)CHC(CH2)CH3)(dmpd)* + H*", "values": "as above"}, {"step": "Ru(CH3C(CH)CHC(CH2)CH3)(dmpd)* → Ru(dmpd)* + CH3C(CH)CHC(CH2)CH3*", "values": "as above"}, {"step": "Ru(dmpd)* → Ru(CH3C(CH)CHC(CH2)CH3)* + H*", "values": "as above"}, {"step": "Ru(CH3C(CH)CHC(CH2)CH3)* → Ru* + CH3C(CH)CHC(CH2)CH3*", "values": "as above"}, {"step": "CH3C(CH)CHC(CH2)CH3* → CH3C(C)CHC(CH2)CH3* + H*", "times": "2", "values": "as above"}, {"step": "CH3C(C)CHC(CH2)CH3* → CH3C(C)CHC(CH)CH3* + H*", "times": "2", "values": "as above"}, {"step": "CH3C(C)CHC(CH)CH3* → CH3C(C)CHC(C)CH3* + H*", "times": "2", "values": "as above"}, {"step": "CH3C(C)CHC(C)CH3* → CH3C(C)CH* + CH3CC*", "times": "2", "values": "as above"}, {"step": "CH3C(C)CH* → CH3C(C)C* + H*", "times": "2", "values": "as above"}, {"step": "CH3CC* → CH3C* + C*", "times": "2", "values": "as above"}, {"step": "CH3C* → CH2C* + H*", "times": "2", "values": "as above"}, {"step": "CH2C* → CHC* + H*", "times": "2", "rev-vdW-DF2": [-0.1, 0.81, 6.2, 7.5, 8.4], "r²SCAN+rVV10": [-0.18, 0.77, 6.6, 7.8, 8.7], "optB88-vdW": [0.03, 0.94, 4.8, 6.3, 7.4], "RPBE": [0.05, 0.93, 4.9, 6.4, 7.4], "bonds_at_the_saddle": "C–H 1.48 Å", "log10_prefactor": 14.6}, {"step": "Ru* → Ru(s)", "values": "as above"}, {"step": "CHC* → C2* + H*", "times": "3", "rev-vdW-DF2": [0.48, 1.31, 0.7, 2.9, 4.5], "r²SCAN+rVV10": [0.42, 1.31, 0.7, 2.9, 4.5], "optB88-vdW": [0.52, 1.35, 0.3, 2.6, 4.2], "RPBE": [0.55, 1.37, 0.0, 2.4, 4.0], "bonds_at_the_saddle": "C–H 1.60 Å", "log10_prefactor": 14.4}, {"step": "C* + H* → CH*", "values": "as above"}, {"step": "CH* + C* → CHC*", "values": "as above"}, {"step": "2 H* → H2*, with no saddle by assumption", "times": "8", "values": "as above"}, {"step": "H2* → H2(g)", "times": "8", "values": "as above"}]}, "by_thermodynamics": {"about": "Each reactant's most favourable overall reaction by itself or with the film, whatever its rate, among the calculated solids and this network's gases, by rev-vdW-DF2's free energy at 300 °C.", "Ru(dmpd)2": {"reaction": "Ru(dmpd)2(g) → Ru(s) + 17/2 C(s) + 11/2 CH4(g)", "electronic energy, and free energy at 200, 300 and 400 °C with each gas at 1 bar, in eV": {"rev-vdW-DF2": [-5.66, -8.75, -9.32, -9.88], "r²SCAN+rVV10": [-5.77, -8.85, -9.43, -9.98], "optB88-vdW": [-5.76, -8.85, -9.42, -9.97], "RPBE": [-5.35, -8.43, -9.01, -9.56]}, "agreement": "The functionals agree on the sign at 300 °C, where they differ by up to 0.42 eV, or 5% of its mean size."}, "H2": "none"}, "decomposition_in_the_gas": {"method": "Single points in Gaussian bases in our DFT code, on PBE0-D3(BJ) structures, for the single steps that a search with the learned potential OrbMol-v2 found likeliest. Saddles have transition-state theory's rates, and bonds that break without one a ceiling, from rejoining at every collision. The rates are for 10 Pa of the vapour in 100 Pa of N2, and are forward ones alone, so less is lost where the products rejoin. Surfaces, chains and routes of several steps aren't counted, and can be far faster. Against 5 measured rates of silanes' and aluminium alkyls' eliminations at high pressure, the rates were off by a mean factor of 18.1 in ωB97M-V, 19.8 in PBE0-D3(BJ) and 86.0 in r²SCAN-D4. As free-energy barriers, in ωB97M-V, 8 differences between them of over 0.2 eV (0.68 on average) were 29% off, and 100% had the right sign. So ωB97M-V missed our pass mark (tenfold, with differences under 50% off and 85% right in sign). No transition metal's rate was checked, nor the slowing at low pressure. These rates aren't in the simulation.", "Ru(dmpd)2": {"fastest_at_400_°C": "Ru(dmpd)2 → Ru(CH3C(CH2)CHC(CH2)CH2) + Hdmpd", "log10 of a ceiling on the calculated channels' forward rate per second at 200, 300 and 400 °C": {"ωB97M-V": [-21.6, -14.0, -8.7], "PBE0-D3(BJ)": [-21.3, -13.8, -8.5], "r²SCAN-D4": [-21.9, -14.2, -8.9], "ωB97M(2)": [-26.0, -18.2, -12.5], "CCSD(T)": [-24.2, -16.2, -10.5]}}, "H2": {"fastest_at_400_°C": "H2 → 2 H", "log10 of a ceiling on the calculated channels' forward rate per second at 200, 300 and 400 °C": {"ωB97M-V": [-39.8, -31.6, -25.8], "PBE0-D3(BJ)": [-38.0, -30.1, -24.5], "r²SCAN-D4": [-39.4, -31.3, -25.6], "ωB97M(2)": [-39.8, -31.6, -25.8], "CCSD(T)": [-40.2, -31.9, -26.1]}}}}, "simulated_growth": {"about": "Simulated every 25 °C. Growth is the metal's atoms a nm² in the last cycle, and counts from 0.15. It's unlimited, as in chemical vapour deposition, if it's over 30 or if a dose of the precursor by itself still deposits over a quarter as much after 200 to 1,900 s of it, on the shared steps, which lack any traps or routes that this cycle's add. That deposit may then still be changing, by tenfold or more. What one reactant deposits otherwise is named at about that share, and etching is a net loss of the metal. Such rates assume an endless supply of gas. Self-limited growth needn't be saturated, since the cycle may clear the residues that stop a reactant by itself. A window is where growth is self-limited, the metal's share of the deposit is within 9 at.% of the film's, the precursor doesn't go on depositing with its residues, and no foreign solid is named. One is named only if it's favoured at the end of every dose (in unlimited growth, of the precursor's), among the elements and the incomplete set of compounds, nearly all binary, that were calculated. The face also has to hold over one atom a nm² of each of its foreign elements, even if only in whole ligands, so a solid may be favoured within a window too. Of several, the one that gains most for each of its atoms is named, though another may be more stable. All four functionals put every checked deposition from a halide, a carbonyl or RuO4 too far uphill, by about half of its enthalpy's mean size, so a lack of growth, or etching, may be false even where they agree.", "doubt": "The precursor's carbon has no sink in the model's main runs, so any that stays shuts the face, and limits the growth by assumption. A lack of deposition by the precursor alone, or a window's upper end, is therefore no sign that it's stable. In the other limit, if its carbon can also become graphite with no barrier, which may be too easy, the precursor alone first goes on depositing at 200 °C in rev-vdW-DF2. Only bare C atoms and chains become graphite, so any other fragments can jam the face, and delay that by over 100 K.", "rev-vdW-DF2": {"outcomes": {"50 °C": "no growth of Ru", "75 to 175 °C": "no growth of Ru, with solid C favoured", "200 to 650 °C": "self-limited growth, with solid C favoured"}, "°C": [100, 150, 200, 250, 300, 350, 400], "Ru in a cycle": [0.055, 0.043, 0.23, 0.37, 0.51, 0.63, 0.65], "Ru from the precursor alone, with no sink for its carbon": [0, 0, 0, 0, 0, 0, 0], "Ru from the precursor alone, if its residues can form solids, and its carbon graphite, with no barrier": [0, 0, 1.3, 1.7, 190, 1700, 8800], "C left in broken ligands by its first dose": [18, 18, 17, 17, 17, 16, 14], "at_175_°C_where_the_cycles_give_no_growth": {"left_on_each_nm2": {"CH*": 3.9, "CH3C(C)C*": 2.4, "CHC*": 0.38, "H*": 0.16}, "most_limiting_step": "CH3CC* + C* → CH3C(C)C*, in the dose and purge of Ru(dmpd)2. Its barrier on the bare face is 1.08 eV. Made ten times faster both ways, it raises the growth a few cycles later from 0.11 to 0.19, the most of 18 tried that pile up no residue. Over the last 20 of 200 more cycles the mean growth is 0.19 with that haste, and 0.11 without."}}, "r²SCAN+rVV10": {"outcomes": {"50 to 75 °C": "no growth of Ru", "100 to 200 °C": "no growth of Ru, with solid C favoured", "225 to 275 °C": "self-limited growth, with solid C favoured", "300 to 650 °C": "self-limited growth"}, "°C": [100, 150, 200, 250, 300, 350, 400], "Ru in a cycle": [0.055, 0.031, 0.1, 0.54, 0.95, 1.0, 0.97], "Ru from the precursor alone, with no sink for its carbon": [0, 0, 0, 0, 0, 0, 0], "Ru from the precursor alone, if its residues can form solids, and its carbon graphite, with no barrier": [0, 0, 0, 1.4, 1.8, 120, 2100], "C left in broken ligands by its first dose": [18, 18, 17, 17, 17, 17, 16], "at_200_°C_where_the_cycles_give_no_growth": {"left_on_each_nm2": {"CH*": 2.3, "CH3C(C)C*": 2.2, "H*": 1.7, "CH3CC*": 1.2}, "most_limiting_step": "CH3* + H* → CH4*, in the dose and purge of H2. Its barrier on the bare face is 1.28 eV. Made ten times faster both ways, it raises the growth a few cycles later from 0.1 to 0.7, the most of 15 tried that pile up no residue. Over the last 20 of 200 more cycles the mean growth is 0.76 with that haste, and 0.1 without."}}, "optB88-vdW": {"outcomes": {"50 °C": "no growth of Ru", "75 to 150 °C": "no growth of Ru, with solid C favoured", "175 to 650 °C": "self-limited growth, with solid C favoured"}, "°C": [100, 150, 200, 250, 300, 350, 400], "Ru in a cycle": [0.0074, 0.075, 0.29, 0.48, 0.72, 0.8, 0.73], "Ru from the precursor alone, with no sink for its carbon": [0, 0, 0, 0, 0, 0, 0], "Ru from the precursor alone, if its residues can form solids, and its carbon graphite, with no barrier": [0, 0, 1.1, 6.4, 69, 420, 2000], "C left in broken ligands by its first dose": [18, 18, 17, 17, 17, 15, 13], "at_150_°C_where_the_cycles_give_no_growth": {"left_on_each_nm2": {"CH3C(C)C*": 3.0, "CH*": 1.2, "CH3CC*": 0.27, "CH3C(C)CHC(C)CH3*": 0.24}, "most_limiting_step": "CH3CC* + C* → CH3C(C)C*, in the dose and purge of Ru(dmpd)2. Its barrier on the bare face is 1.06 eV. Made ten times faster both ways, it raises the growth a few cycles later from 0.075 to 0.14, the most of 19 tried that pile up no residue. Over the last 20 of 200 more cycles the mean growth is 0.13 with that haste, and 0.075 without."}}, "RPBE": {"outcomes": {"50 to 650 °C": "no growth of Ru"}, "°C": [100, 150, 200, 250, 300, 350, 400], "Ru in a cycle": [0, 0, 0, 0, 0, 0, 0], "Ru from the precursor alone, with no sink for its carbon": [0, 0, 0, 0, 0, 0, 0], "Ru from the precursor alone, if its residues can form solids, and its carbon graphite, with no barrier": [0, 0, 0, 0, 0, 0, 0], "C left in broken ligands by its first dose": [0, 0, 0, 0, 0, 0, 0], "at_400_°C_where_the_cycles_give_no_growth": {"left_on_each_nm2": {}, "most_limiting_step": "Ru(dmpd)2* → Ru(CH3C(CH)CHC(CH2)CH3)(dmpd)* + H*, in the dose and purge of Ru(dmpd)2. Its barrier on the bare face is 0.35 eV. Made ten times faster both ways, it raises the growth a few cycles later from 2.7e-08 to 2.2e-07, the most of 21 tried that pile up no residue. Over the last 20 of 200 more cycles the mean growth is 2.2e-07 with that haste, and 2.7e-08 without."}}, "rev-vdW-DF2, if every adsorbate crowds every other": {"50 °C": "no growth of Ru", "75 to 175 °C": "no growth of Ru, with solid C favoured", "200 to 650 °C": "self-limited growth, with solid C favoured"}}, "one_simulated_cycle": {"about": "Cycle 5 of rev-vdW-DF2's simulation at 300 °C, on each nm². Only the largest amounts are given.", "doses": [{"dose": "Ru(dmpd)2", "gases_given_off_less_taken_up": {"H2(g)": 2.2, "Ru(dmpd)2(g)": -0.51}, "left_after_its_purge": {"CH3C(C)C*": 2.2, "CH*": 1.5, "C2*": 1.3, "CHC*": 1.1}}, {"dose": "H2", "gases_given_off_less_taken_up": {"H2(g)": -5.8, "CH4(g)": 2.1, "C2H4(g)": 2.0, "CH3CHCH2(g)": 0.35}, "left_after_its_purge": {"C2*": 1.5, "CHC*": 1.4, "C*": 1.1, "CH*": 0.96}}]}, "simulated_window_up_to_400_°C": {"rev-vdW-DF2": "none", "r²SCAN+rVV10": "300 to 400 °C", "optB88-vdW": "none", "RPBE": "none", "agreement": "The functionals disagree on whether there is one.", "rev-vdW-DF2, if every adsorbate crowds every other": "none", "what the precursor's own deposition leaves of each window if its carbon can also become graphite with no barrier": {"r²SCAN+rVV10": "none"}, "self-limited growth, without the window's other conditions": {"rev-vdW-DF2": "200 to 400 °C", "r²SCAN+rVV10": "225 to 400 °C", "optB88-vdW": "175 to 400 °C", "RPBE": "none"}}}